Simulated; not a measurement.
{"film": "amorphous In–Zn oxide (In:Zn = 5:1)", "defect": "an oxygen vacancy", "series": "Oxygen vacancies in amorphous In–Zn oxide (In:Zn = 5:1), from site to site", "method": "Plane-wave PAW DFT in our DFT code, at the one k-point (¼, ¼, ¼) and at the film's own fixed lattice. r²SCAN found the structures, with the middle of a smooth cutoff at 330 eV in the searches and then at 540 eV. HSE06, DD-PBE0 and HISS are single points at those structures, at 510 eV. DD-PBE0 has 1/ε∞ = 0.244 of exact exchange, by the film's calculated ε∞, and HISS is a double range-separated hybrid. An even number of electrons was relaxed without spin, and then tested for a lower magnetic state in r²SCAN, but in the hybrids only at saddles with a narrow gap. \"HSE06, relaxed\" is no single point, but has each structure converged again in HSE06. At each charge DFT relaxed starting structures about the site, and for a full shell that stayed there a learned potential proposed more. The lowest form at the site was taken, which needn't be the lowest in the cell. Where hops were searched, it then settled, step by step, into any lower minimum that it reaches with its electrons kept, either over less than 0.2 eV or, if that minimum is no hop away, by a way no higher than its lowest hop. Values are for the settled form unless they say otherwise. A vacancy lies at that O site of the perfect film which is left over when all O are matched to those by the least movement, so it can move while trapped electrons stay on some of the same metals. An ionised one often settles at another site, and its main level then includes that move. Annealing, which wasn't done, would let an ionised one find lower sites and the glass close up further about it, and so raise its levels. A formation energy has the Fermi level at the conduction edge, counts O from ½O₂ and H from ½H₂ at rest, and has Kumagai and Oba's correction for a charge's images. A level (q/q′) is the Fermi level at which those charges tie. Levels are counted from the same method's conduction edge in the perfect cell, with its atoms at rest, so a negative one is in the gap and a positive one in the band. That edge is at Γ, from a 2×2×2 mesh. Electrons that spread over more than a quarter of the atoms are the band's, and give no value. Atoms' shares and charges, lengths and harmonic wavenumbers are r²SCAN's. A free energy adds the ideal gas and three modes for each atom that comes or goes, and no other change in the film's vibrations or edges. To see whether the glass itself had relaxed, each full shell's form was undone, with any missing O put back in the best of up to 25 holes. A form one hop away wasn't, and may include such a gain. It's the end of one of the lowest few hops, and others may end lower. In, Ga and Zn count as bonded to O within 2.65, 2.35 and 2.5 Å, and to H within 2.45, 2.2 and 2.25. A bond to O is broken or made if it passes that by 0.15 Å on both sides. Coordinates are in Å from the O, the vacant site, the H or the middle of two H.", "film's_making": "The film is modelled by 7 cubic, periodic and stoichiometric cells of 174 atoms, with no surface and no hydrogen of their own. A learned potential cooled each from a melt, at 30 K/ps from 1,900 to 700 K, at no pressure. Most compositions were cooled more slowly, but those like this one then tend to crystallise. 1 more of this film's cells was dropped for beginning to crystallise. r²SCAN relaxed the cells to zero pressure, though a cube keeps a shear stress of about 1 GPa, and aged them: it put a vacancy (neutral, and +2) or a proton at each O, or a hydride beside each metal atom, relaxed, undid that and relaxed again, and kept any form that was over 0.04 eV lower with no O–O or metal–metal bond. A wider search can still find lower ones. A sputtered or ALD film isn't made so, and its structure may differ.", "known_errors": "At 34 sites r²SCAN's search was repeated with twice the effort and another seed. Of their 60 forms, 49 kept their energy within 0.05 eV. Seven came out lower, by up to 0.4 eV (about 30% of r²SCAN's gap), and four higher, by up to 0.75. Forms in five compositions were relaxed again in cells eight times as large, in r²SCAN at the lower cutoff and with no new search. Some bare vacancies then gave their electrons to the band, and fell by 0.4 to 1.5 eV (30% of r²SCAN's gap or more), so the small cell can hold forms that a film wouldn't. They were all three neutral ones whose filled level lay within 0.3 eV of the conduction edge, three of 13 from there to 0.7, and seven of nine at +1 within 0.6, but none of 13 deeper forms. With electrons kept at the defect, 39 levels moved by 0.05 eV (root mean square; 4% of that gap), and 81 formation energies by 0.06, but 20 others, in which more than five atoms move over 0.5 Å, by 0.18 (15%). At the same structures, 16 r²SCAN levels differed in VASP by 0.04 eV, and 40 formation energies by 0.07 (root mean squares; 3 and 5% of the gap). From each method's conduction edge, 29 levels lay on average 0.57 eV higher in r²SCAN than in the RPA with G₀W₀'s edge, and 0.40 higher in HSE06 (19 and 14% of G₀W₀'s gap). DD-PBE0's and HISS's differed from the RPA's by 2 and 5% of it (root mean squares), though their gaps are 17% wider. Where the ionised vacancy barely stays at its site, how far it settles depends on the search. ", "lab_check": "We found no measured thermodynamic level or formation energy of this defect in an amorphous film, so those and their trends with composition are unchecked. In crystalline ZnO, each method makes the vacancy deep, with no stable +1 charge, as is observed. Its filled level's depth there was 32% (1.0 eV) less than its absorption peak's energy in HSE06, which misses our bar of 0.8 eV, and 9 to 11% less in DD-PBE0 and HISS. With no bar set, 53 neutral vacancies' filled levels in amorphous InGaZnO₄ were compared with the mean optical depths of states in two sorts of transistor, which were put down to vacancies only by comparison with DFT. On average HSE06's were 17 and 31% too shallow, DD-PBE0's 36 and 13% too deep, and HISS's within 15%. HSE06's gap of amorphous InGaZnO₄ is 21% under measured ones, and DD-PBE0's and HISS's are 8 to 9% over.", "cell": {"atoms": "In60 Zn12 O102", "side_Å": 13.31, "film's_density_g/cm³": 6.63}, "site": "cell 2, site 84 (In4), an O that was chosen at random, apart from its cell's others", "that_O_in_the_perfect_film": {"its_metals_(and_how_many_O_each_has)": "In at 2.15 Å (5 O), In at 2.16 Å (6 O), In at 2.24 Å (6 O), In at 2.26 Å (5 O)", "Bader_charge_e": -1.29, "electron's_potential_energy_over_the_mean_at_O_eV": -0.4, "atoms_within_3.5_Å_xyz": "O 0.00 0.00 0.00; In 1.51 -1.53 -0.06; In -0.04 1.47 -1.59; In 1.02 1.09 1.66; In -1.81 -1.32 -0.28; O -0.20 -2.41 -1.21; O 1.35 2.42 -0.18; O -2.30 -0.35 1.60; O 2.28 -0.60 1.65; O -0.61 -0.03 -3.04; O -2.16 2.09 -0.80; In -2.38 1.70 1.24; O -0.59 2.50 2.03; O 0.26 0.12 3.40; O 2.22 -1.72 -2.01"}, "cell's_gap_eV": {"r²SCAN": 0.89, "HSE06": 1.91, "DD-PBE0": 2.54, "HISS": 2.81, "HSE06, relaxed": 1.98}, "calculated_static_permittivity_in_the_correction": 15.4, "charges": [{"charge": "+2", "starting_structures": "26, of which 4 went to another place or bonding", "has_settled_at_another_O_site": {"its_metals_(and_how_many_O_each_has)": "Zn at 1.95 Å (4 O), In at 2.06 Å (5 O), In at 2.13 Å (6 O)", "Bader_charge_e": -1.28, "electron's_potential_energy_over_the_mean_at_O_eV": 0.65}, "from_the_chosen_site_Å": 6.59, "film's_change": {"furthest_move": "O by 2.73 Å", "move_over_0.5_Å": "6 O", "bonds_broken": "7 In–O and 1 Zn–O", "bonds_made": "9 In–O and 1 Zn–O"}, "atoms_within_3.5_Å_xyz": "O 0.79 1.47 -0.61; O 0.99 -0.71 1.48; In -1.21 -1.28 0.83; Zn -0.85 0.91 -1.58; In 2.20 -0.02 -0.31; O -2.38 -0.06 -0.42; O -0.52 -2.80 -0.39; In 0.42 0.80 2.89; O -1.55 -0.26 2.64; O -0.30 0.18 -3.22; In -0.16 3.22 0.32; O -1.73 2.61 -1.02; O 0.57 2.69 2.16", "formation_energy_eV": {"r²SCAN": 1.3, "HSE06": 1.39, "DD-PBE0": 1.96, "HISS": 2.47}, "of_which_the_images'_correction_in_r²SCAN_eV": 0.28, "formation_energy_at_the_chosen_site,_before_it_settles_eV": {"r²SCAN": 2.61, "HSE06": 2.64, "DD-PBE0": 3.21, "HISS": 3.68}}, {"charge": "+1", "starting_structures": "1, of which 1 gave electrons to the conduction band", "no_form": "r²SCAN found none here, and the hybrids weren't tried."}, {"charge": "0", "starting_structures": "57, of which 51 gave electrons to the conduction band and 6 went to another place or bonding", "no_form": "r²SCAN found none here, and the hybrids weren't tried."}], "level_(+2/0)_from_the_conduction_edge_eV": "None was found: in r²SCAN no starting structure held further electrons at the defect while that stayed at its site, so there it's a shallow donor.", "notes": ["At charge +2, relaxing in HSE06 led to another structure, with a move of 0.6 Å, so that has no value."], "note_on_the_runs": "A run of rough relaxations has up to four, with the time of all and the steps of the longest.", "run_times": ["rough r²SCAN relaxations of a search, in our DFT code, 22 runs (173 to 174 atoms): 39 to 463 s each on 8 vCPUs (AMD EPYC, Intel Xeon).", "relaxations with a learned potential, and not DFT (173 atoms): 8 s on one shared H100.", "rough r²SCAN relaxations of a search, in our DFT code, 17 runs (173 to 174 atoms): 110 to 1,384 s each on 4 vCPUs (AMD EPYC, Intel Xeon).", "r²SCAN relaxation and single point, in our DFT code, 3 runs (173 to 174 atoms): 211 to 276 s each on 8 vCPUs (AMD EPYC, Intel Xeon).", "single points in HSE06, DD-PBE0, HISS, with the search for lower states, in our DFT code, 2 runs (173 atoms): 40 to 46 s each on one H100.", "HSE06 relaxation and single point, in our DFT code, 2 runs (173 atoms): 24 s each on one H100.", "the molecule O₂ in each method, in our DFT code (2 atoms): 76 s on one H200.", "r²SCAN force constants by finite differences, in our DFT code (174 atoms): 440 s on 8 vCPUs (Intel Xeon).", "single points in HSE06, DD-PBE0, HISS, with the search for lower states, in our DFT code (174 atoms): 1,539 s on 16 vCPUs (Intel Xeon).", "HSE06 relaxation and single point, in our DFT code (174 atoms): 1,966 s on 16 vCPUs (Intel Xeon).", "single points in r²SCAN, HSE06, DD-PBE0, HISS, with the search for lower states, in our DFT code (174 atoms): 3,506 s on 32 vCPUs (AMD EPYC).", "single points in HSE06, with the search for lower states, in our DFT code (174 atoms): 49 s on one H100."]}